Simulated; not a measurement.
{"material": "amorphous B₀.₇Y₀.₃O₁.₅ on GaN", "family": "amorphous insulators on GaN and silicon carbide", "design": {"channel": "GaN", "host": "B", "guest": "Y", "share": 0.3, "nitrogen": 0}, "what": "one cell of amorphous B₀.₇Y₀.₃O₁.₅", "formula": "Y15B35O75", "method": "Quenched from the melt with the learned potential PET-MAD, which also gave the vibrations, and relaxed with its cell in r²SCAN (our DFT code). The gap with vibrations is from one snapshot, so its difference from the gap at rest is noisy. A gap is at Γ. It passes over one filled level for every 20 anions, and up to as many empty ones that are spread over fewer than ten atoms. The optical permittivity is from r²SCAN in VASP.", "check_against_measurements": {"summary": "Barriers for holes were compared with 18 photoemission values from three groups, mostly of simple oxides on GaN. A change of insulator within one group's values was 0.63 eV off, against 1.03 eV for predicting no change, but among the metal oxides alone it was hardly better than predicting no change. Barriers for electrons failed the same check (1.6 eV off, no better than no change), and oxynitrides, the interface's own dipole and the other properties are unchecked.", "properties": {"barrier for holes": {"bar": "missed, with an error in a change of 0.63 eV, where 0.5 was allowed and predicting no change gives 1.03", "least_change_taken_as_resolved": "0.65 eV"}}, "failed": {"barrier for electrons": "an error in a change of 1.63 eV, against a bar of 0.50 and 1.60 for predicting no change"}}, "known_limit": "Against 12 measured cases on GaN and SiC, ten of this method's conduction edges were within about 0.8 eV, as often high as low. MgO's was about 3 eV too low, and that of an oxide of Al and Ti 1.5 eV too high. So a change in the barrier for electrons between insulators was no better than predicting none.", "caveats": ["By our own rule, a cell is partly crystallised if its cations' strongest Bragg peak is over half a perfect crystal's. Glassy ones have 0.15 to 0.4 of it, and some lie between.", "The hybrid's gaps of these glasses can miss those of real films by about 2 eV either way. Silica's is 9.9 eV against a measured 8.9 (Afanas'ev and Stesmans, 2000), and MgO's barriers on GaN are 2.3 eV for holes and 0.1 for electrons, against a measured 1.2 and 2.8 (Supardan and colleagues, 2019)."], "quench_ps": 14.4, "partly_crystallised": false, "density_g_cm3": 3.027, "optical_permittivity_zz": 2.711, "gap_ev": {"r2scan": 5.217, "hse06": 6.339, "dielectric_dependent_pbe0": 8.26, "dielectric_dependent_pbe0_with_vibrations": 8.129}, "cations": {"B": {"anions_around": 3.029, "median_bond_angstrom": 1.375}, "Y": {"anions_around": 6.8, "median_bond_angstrom": 2.341}}, "largest_force_left_ev_angstrom": 0.026, "structure_from_learned_potential": {"lattice_angstrom": [[11.747, 0.0, 0.0], [0.0, 11.747, 0.0], [0.0, 0.0, 11.747]], "sites_fractional": [["B", 0.4255, 0.5768, 0.9759], ["O", 0.4156, 0.0279, 0.1488], ["O", 0.7808, 0.5981, 0.6329], ["O", 0.0163, 0.1876, 0.3912], ["B", 0.5886, 0.2132, 0.6297], ["O", 0.0292, 0.4755, 0.4475], ["O", 0.004, 0.5505, 0.7725], ["B", 0.7549, 0.583, 0.1093], ["O", 0.17, 0.5916, 0.3644], ["Y", 0.5046, 0.7215, 0.5303], ["B", 0.9338, 0.4615, 0.8071], ["O", 0.916, 0.1593, 0.749], ["O", 0.7829, 0.7989, 0.5837], ["B", 0.4102, 0.9666, 0.6055], ["O", 0.4768, 0.2864, 0.3471], ["Y", 0.5583, 0.3603, 0.0189], ["O", 0.2372, 0.6878, 0.8243], ["O", 0.5704, 0.2298, 0.5138], ["O", 0.5169, 0.5383, 0.0254], ["O", 0.5764, 0.5705, 0.631], ["O", 0.1032, 0.8623, 0.4258], ["B", 0.2675, 0.6207, 0.5879], ["O", 0.6963, 0.3829, 0.8917], ["Y", 0.2443, 0.7531, 0.3555], ["O", 0.9401, 0.357, 0.7583], ["B", 0.6825, 0.0554, 0.3516], ["O", 0.5146, 0.2535, 0.7058], ["O", 0.5474, 0.2473, 0.163], ["Y", 0.1292, 0.5615, 0.9444], ["O", 0.2871, 0.0709, 0.3018], ["B", 0.7715, 0.4464, 0.9456], ["B", 0.7702, 0.7768, 0.466], ["O", 0.5981, 0.1245, 0.3149], ["B", 0.6448, 0.787, 0.7889], ["B", 0.1382, 0.4033, 0.1709], ["O", 0.7505, 0.4774, 0.0603], ["Y", 0.5208, 0.8976, 0.0311], ["B", 0.3136, 0.3333, 0.5652], ["O", 0.7154, 0.0404, 0.4607], ["O", 0.1729, 0.7255, 0.0437], ["B", 0.4898, 0.2939, 0.4618], ["B", 0.1261, 0.5431, 0.4573], ["B", 0.2285, 0.3411, 0.7794], ["O", 0.4756, 0.9085, 0.527], ["O", 0.8629, 0.7878, 0.3997], ["B", 0.3263, 0.6271, 0.7901], ["O", 0.2928, 0.9531, 0.6073], ["B", 0.2259, 0.9514, 0.704], ["O", 0.2983, 0.367, 0.677], ["B", 0.4012, 0.1025, 0.0583], ["O", 0.4679, 0.0745, 0.9682], ["O", 0.2011, 0.4326, 0.8417], ["O", 0.419, 0.5895, 0.8555], ["O", 0.0925, 0.3857, 0.28], ["Y", 0.9779, 0.8703, 0.5742], ["O", 0.0697, 0.9315, 0.0441], ["B", 0.7563, 0.4031, 0.4813], ["O", 0.5514, 0.8201, 0.2041], ["B", 0.4624, 0.8059, 0.2746], ["O", 0.8182, 0.1046, 0.1227], ["O", 0.7571, 0.587, 0.2299], ["O", 0.4417, 0.3341, 0.8871], ["B", 0.2268, 0.2287, 0.1047], ["O", 0.306, 0.7087, 0.5267], ["B", 0.3537, 0.0009, 0.2469], ["O", 0.9992, 0.7233, 0.8798], ["B", 0.2876, 0.7181, 0.0337], ["B", 0.0059, 0.4433, 0.338], ["O", 0.244, 0.2757, 0.4996], ["O", 0.8715, 0.4901, 0.9012], ["O", 0.3408, 0.591, 0.6788], ["O", 0.7446, 0.4932, 0.4035], ["O", 0.7514, 0.6859, 0.0611], ["O", 0.9081, 0.4659, 0.2817], ["O", 0.3204, 0.1849, 0.0479], ["O", 0.094, 0.8382, 0.2285], ["O", 0.4673, 0.0339, 0.6809], ["O", 0.4229, 0.3693, 0.5265], ["O", 0.3259, 0.6052, 0.034], ["O", 0.2666, 0.9838, 0.8089], ["O", 0.5779, 0.8011, 0.6977], ["Y", 0.4737, 0.4314, 0.7315], ["B", 0.8863, 0.0445, 0.7795], ["O", 0.6291, 0.8348, 0.8934], ["Y", 0.7482, 0.7905, 0.2382], ["Y", 0.1625, 0.8526, 0.8971], ["Y", 0.979, 0.1054, 0.0405], ["O", 0.3541, 0.8097, 0.0098], ["O", 0.0948, 0.4714, 0.0958], ["O", 0.6816, 0.1513, 0.6607], ["Y", 0.1868, 0.2215, 0.3376], ["Y", 0.8226, 0.8263, 0.952], ["O", 0.9325, 0.7191, 0.6881], ["O", 0.1188, 0.9014, 0.7019], ["O", 0.9522, 0.0315, 0.4935], ["O", 0.703, 0.4224, 0.5852], ["O", 0.1313, 0.1723, 0.1273], ["O", 0.2386, 0.3358, 0.1563], ["O", 0.4388, 0.7183, 0.345], ["O", 0.7372, 0.9877, 0.2688], ["O", 0.8085, 0.3076, 0.4564], ["B", 0.9777, 0.6661, 0.7819], ["B", 0.0278, 0.8625, 0.1287], ["O", 0.7143, 0.9317, 0.0802], ["O", 0.6643, 0.759, 0.4234], ["Y", 0.6422, 0.9695, 0.6191], ["O", 0.2168, 0.2304, 0.8], ["B", 0.9943, 0.0769, 0.3959], ["O", 0.369, 0.8865, 0.2773], ["B", 0.544, 0.2196, 0.2721], ["B", 0.7555, 0.0166, 0.1517], ["B", 0.6853, 0.5354, 0.6168], ["B", 0.9404, 0.2543, 0.8194], ["O", 0.9012, 0.0013, 0.8857], ["O", 0.9174, 0.8288, 0.1263], ["O", 0.7548, 0.7396, 0.7801], ["O", 0.0169, 0.0054, 0.3034], ["O", 0.844, 0.9847, 0.6894], ["B", 0.8047, 0.5113, 0.3079], ["O", 0.1733, 0.5567, 0.5656], ["Y", 0.3857, 0.1582, 0.8144], ["O", 0.9606, 0.2456, 0.9286], ["B", 0.8057, 0.7094, 0.67], ["B", 0.0664, 0.902, 0.3237], ["Y", 0.8413, 0.1663, 0.5611]]}, "structure_after_r2scan": {"lattice_angstrom": [[11.472, 0.072, -0.276], [0.072, 11.842, 0.02], [-0.276, 0.02, 11.765]], "sites_fractional": [["B", 0.4238, 0.5699, 0.9995], ["O", 0.4299, 0.0176, 0.1433], ["O", 0.7878, 0.6077, 0.6242], ["O", 0.0524, 0.1845, 0.3535], ["B", 0.5874, 0.219, 0.6349], ["O", 0.044, 0.4653, 0.449], ["O", 0.0025, 0.5538, 0.7683], ["B", 0.7515, 0.5807, 0.0991], ["O", 0.1481, 0.6174, 0.3799], ["Y", 0.5135, 0.7164, 0.5291], ["B", 0.9266, 0.4698, 0.7996], ["O", 0.9134, 0.1663, 0.7492], ["O", 0.7773, 0.8074, 0.5813], ["B", 0.4062, 0.9633, 0.6041], ["O", 0.4487, 0.2798, 0.3593], ["Y", 0.5689, 0.3498, 0.0293], ["O", 0.2369, 0.6878, 0.8356], ["O", 0.5765, 0.2495, 0.5196], ["O", 0.5089, 0.517, 0.0556], ["O", 0.5851, 0.5581, 0.6265], ["O", 0.1037, 0.8836, 0.4229], ["B", 0.2765, 0.6197, 0.5997], ["O", 0.6629, 0.4235, 0.8671], ["Y", 0.244, 0.7654, 0.3685], ["O", 0.9362, 0.3621, 0.7623], ["B", 0.6667, 0.0512, 0.3571], ["O", 0.5107, 0.256, 0.7079], ["O", 0.5372, 0.2545, 0.1815], ["Y", 0.128, 0.5623, 0.9519], ["O", 0.2965, 0.0729, 0.2845], ["B", 0.7535, 0.467, 0.9251], ["B", 0.7696, 0.7819, 0.4636], ["O", 0.5742, 0.121, 0.3317], ["B", 0.6531, 0.7869, 0.7863], ["B", 0.1447, 0.3848, 0.1665], ["O", 0.7487, 0.4771, 0.0449], ["Y", 0.5266, 0.8861, 0.0246], ["B", 0.3168, 0.3298, 0.585], ["O", 0.7111, 0.0369, 0.4647], ["O", 0.1669, 0.7299, 0.0498], ["B", 0.4809, 0.3031, 0.4713], ["B", 0.1248, 0.5503, 0.4671], ["B", 0.2321, 0.3485, 0.7897], ["O", 0.4713, 0.9052, 0.5268], ["O", 0.8652, 0.7989, 0.404], ["B", 0.329, 0.6266, 0.8068], ["O", 0.2871, 0.9465, 0.6083], ["B", 0.2249, 0.9492, 0.7064], ["O", 0.3032, 0.3739, 0.6915], ["B", 0.4143, 0.0917, 0.0522], ["O", 0.4847, 0.0664, 0.9658], ["O", 0.2075, 0.4399, 0.8521], ["O", 0.422, 0.5857, 0.8795], ["O", 0.1217, 0.3923, 0.2831], ["Y", 0.9742, 0.8896, 0.5644], ["O", 0.0272, 0.9148, 0.0351], ["B", 0.7806, 0.4064, 0.474], ["O", 0.5472, 0.8029, 0.1962], ["B", 0.4602, 0.7975, 0.2692], ["O", 0.7911, 0.1094, 0.1319], ["O", 0.7662, 0.5805, 0.2187], ["O", 0.4478, 0.3239, 0.8984], ["B", 0.2236, 0.2052, 0.0816], ["O", 0.3169, 0.7018, 0.5338], ["B", 0.3622, 0.9968, 0.237], ["O", 0.0014, 0.7231, 0.8763], ["B", 0.2842, 0.7225, 0.0423], ["B", 0.0271, 0.4408, 0.3356], ["O", 0.2573, 0.2502, 0.5307], ["O", 0.8545, 0.5055, 0.8817], ["O", 0.3495, 0.5951, 0.6967], ["O", 0.7672, 0.4958, 0.396], ["O", 0.7373, 0.6823, 0.0509], ["O", 0.927, 0.4624, 0.2724], ["O", 0.3284, 0.1696, 0.0371], ["O", 0.0988, 0.8492, 0.2266], ["O", 0.4646, 0.035, 0.6769], ["O", 0.4154, 0.3782, 0.5331], ["O", 0.3265, 0.6118, 0.0525], ["O", 0.2708, 0.9826, 0.8108], ["O", 0.5777, 0.7965, 0.6963], ["Y", 0.4899, 0.4351, 0.7541], ["B", 0.8808, 0.0528, 0.774], ["O", 0.6392, 0.8379, 0.8882], ["Y", 0.7471, 0.782, 0.2361], ["Y", 0.1598, 0.8571, 0.9008], ["Y", 0.9484, 0.1068, 0.0369], ["O", 0.3476, 0.8131, 0.0112], ["O", 0.0979, 0.4502, 0.0874], ["O", 0.6789, 0.1501, 0.6661], ["Y", 0.229, 0.229, 0.3504], ["Y", 0.8365, 0.8218, 0.9578], ["O", 0.9422, 0.7281, 0.6789], ["O", 0.1147, 0.9029, 0.7049], ["O", 0.9619, 0.061, 0.483], ["O", 0.7321, 0.4253, 0.5779], ["O", 0.1256, 0.1517, 0.063], ["O", 0.2313, 0.3, 0.1543], ["O", 0.4362, 0.7149, 0.3436], ["O", 0.7119, 0.9846, 0.2713], ["O", 0.8274, 0.3082, 0.4469], ["B", 0.9826, 0.6706, 0.7747], ["B", 0.0191, 0.8462, 0.1304], ["O", 0.7228, 0.9218, 0.0874], ["O", 0.6654, 0.7532, 0.4149], ["Y", 0.6397, 0.9703, 0.6233], ["O", 0.2152, 0.239, 0.8083], ["B", 0.0017, 0.0887, 0.3783], ["O", 0.3708, 0.8846, 0.2726], ["B", 0.5249, 0.2178, 0.2856], ["B", 0.7415, 0.0142, 0.1595], ["B", 0.6989, 0.5336, 0.6107], ["B", 0.9186, 0.2616, 0.8223], ["O", 0.8816, 0.0078, 0.8794], ["O", 0.9188, 0.7888, 0.1387], ["O", 0.7665, 0.7438, 0.7764], ["O", 0.9918, 0.0047, 0.2918], ["O", 0.8498, 0.9943, 0.6773], ["B", 0.8222, 0.508, 0.2983], ["O", 0.18, 0.5571, 0.5753], ["Y", 0.3849, 0.1577, 0.8156], ["O", 0.9047, 0.2529, 0.9322], ["B", 0.8123, 0.7171, 0.6645], ["B", 0.0609, 0.9129, 0.317], ["Y", 0.8337, 0.1706, 0.5597]]}, "run_times": ["r²SCAN and HSE06 on the channel's crystal in our DFT code (4 atoms): 11 s on 16 vCPUs (Intel Xeon).", "melt, quench and vibrations of the glass with PET-MAD, 6 runs (125 atoms): 1,434 to 1,742 s each on 4 vCPUs (Intel Xeon).", "r²SCAN relaxation of the glass in our DFT code, 6 runs (125 atoms): 213 to 490 s each on 16 vCPUs (AMD EPYC, Intel Xeon).", "levels of the glass in our DFT code, once with HSE06 and twice with dielectric-dependent PBE0, 6 runs (125 atoms): 249 to 910 s each on 16 vCPUs (AMD EPYC, Intel Xeon).", "melt and quench of the insulator on the channel with PET-MAD, 10 runs (302 atoms): 720 to 1,773 s each on 16 vCPUs (AMD EPYC, Intel Xeon).", "r²SCAN relaxation of the stack in our DFT code, 10 runs (392 atoms): 512 to 1,611 s each on 16 vCPUs (AMD EPYC, Intel Xeon)."]}